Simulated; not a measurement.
{"title": "AsH₃(g) + Cl* → AsH₂* + HCl(g), at a surface Ge atom next to Si on Cl-covered Si(001)-2×1", "sort": "exchange with a surface group", "process": "epitaxy on Si from the vapour, or its doping, pretreatment or contamination", "equation": "AsH₃(g) + Cl* → AsH₂* + HCl(g)", "surface": "Cl-covered Si(001)-2×1: rows of dimers, eight to a cell. Each dangling bond bears Cl. The site is the two atoms of one dimer (Ge and Si), which each bear Cl. The step takes place at the first of those two atoms. In the equation, * marks a group on the surface.", "molecules": ["arsine"], "series": [{"series": "exchange with a surface group, as the reaction changes (crystal: Si; face: (001)-2×1; cover of the other sites: Cl; at a surface Ge atom next to Si)", "what_changes": "the reaction", "here": "AsH₃(g) + Cl* → AsH₂* + HCl(g)"}, {"series": "exchange with a surface group, as the site's atoms change (reaction: AsH₃(g) + Cl* → AsH₂* + HCl(g); crystal: Si; face: (001)-2×1; cover of the other sites: Cl)", "what_changes": "the site's atoms", "here": "at a surface Ge atom next to Si"}], "method": {"slab": "The slab has 7 atomic layers, and was built at the bulk's r²SCAN+rVV10 lattice constants. Its lowest two layers are held, as is the underside's ending of H. The top's reconstruction and cover were chosen, and weren't tested against others. For this record DFT relaxed all but the 64 held atoms of the slab's 160 (GeSi₁₁₁H₃₂Cl₁₆), in a periodic cell of 15.37 by 15.37 Å at 90° (2.36 nm²) that is 27.5 Å high. Any DFT that went into making the slab beforehand, as for its lattice constants, was done in our DFT code, another plane-wave PAW code.", "dft": "Plane-wave PAW DFT in VASP 6.6.1, with a cutoff of 500 eV, the single k-point (0.25, 0.25), Gaussian smearing of 0.02 eV and a dipole correction. Each gas is one molecule in a box, at the same cutoff. The PAW datasets are VASP's As_d, Cl_h, Ge_d, H_GW and Si, whose projectors are applied in real space on slabs. Structures were converged on r²SCAN+rVV10's own forces, to 0.03 eV/Å unless a doubt says otherwise, by our optimiser, in which a learned potential only chooses the next point. Each energy is then a single point from a fresh start, with its total moment held at a whole number. Where a closed shell on a slab had orbitals that polarise easily, or a narrow gap, a start with opposed moments was tried too, and a triplet if that won, if the gap was narrow or, in r²SCAN+rVV10, if one atom had filled and empty levels close together. A molecule with a small gap was tried at other total moments. Other methods began from r²SCAN+rVV10's moments, and on a slab kept an open shell's total. The lowest state is given, and that search can miss a lower one. The values in HSE06-D3(BJ), rev-vdW-DF2 and RPBE are such single points on r²SCAN+rVV10's structures, and not those methods' own minima or saddles. RPBE has no dispersion term, so can put a state that dispersion binds, as it does a large adsorbed molecule, far too high. Short launches in RPBE start each run, seed its spins, and print the charges of r²SCAN+rVV10's orbitals, which they then hold still. Their energies and forces, of which VASP can warn, aren't used.", "search": "Paths were searched with the potential PET-MAD (PET-MAD-S 1.6, learned from r²SCAN without spin), with D3(BJ) added. From 1 choice of reacting atoms it relaxed 111 poses with the bonds half made, tried to climb from 16 of them to saddles, and drove the bonds from 10 other starts, and found 26 paths, repeats included. 2 of the lowest paths were then tried in DFT. The record gives one that runs downhill from the gas if there is one, and otherwise the lowest, preferring those without side reactions. Each saddle has a negative curvature in DFT, and was followed down on both sides. A lower path, or another reaction altogether, may exist. Any barrier between the gas and the path's start wasn't searched for in DFT.", "clusters": "A value “on a cluster” is the slab's in HSE06-D3(BJ), plus the named method's less HSE06-D3(BJ)'s on H12AsClGeSi3, which is cut from each structure around the reacting atoms, with H on its 9 cut bonds. A gas is its own cluster. Those runs are PySCF's, all-electron and scalar-relativistic (X2C), with density fitting and no counterpoise correction. The functionals are in x2c-TZVPPall with added diffuse functions, and the VV10 and rVV10 terms are evaluated on densities that were converged without them. CCSD(T) is on restricted Hartree–Fock orbitals in x2c-TZVPPall, with a frozen core, and without the empty natural orbitals that MP2 and HSE06 hardly fill. MP2 adds those orbitals and the step to x2c-QZVPPall with diffuse functions, without extrapolating. Whatever the cluster leaves out, such as most of a molecule's binding by dispersion, stays the hybrid's. As a test of the cut, the change from r²SCAN+rVV10 to HSE06-D3(BJ) in the barrier differs by 0.10 eV between cluster and slab, or 12% of that value. In six other cases, ωB97M-V's values on a cluster lay a mean 0.07 eV (6%) from its values on the whole slab in our DFT code, mostly binding more, and 0.19 eV (25%) for one adsorption.", "zero_point_terms": "They are harmonic, from the vibrations of 9 atoms at and around the reacting bonds, with all the others held. Each is for r²SCAN+rVV10's own states, and needn't suit a method whose value is between others. DFT's are from central differences of 0.03 Å, which soften the turning of an X–H, so that a free H₂'s or HF's reads up to about 200i cm⁻¹. "}, "known_errors": ["This sort of step hasn't been checked against measurements. Where 17 of our saddles' energies from the gas were set against experiments, mostly for small molecules on silicon and metals, r²SCAN+rVV10 was off by 0.38 eV on average (70% of their mean size), and too low in 16. On the same structures the error was 0.30 eV (55%) in rev-vdW-DF2, 0.28 eV (51%) in RPBE. These checks, and any counts of repeated searches, are from calculations in our DFT code, another code. On our DFT code's structures for 81 cases, VASP's barriers and energies differed from that code's by a mean 0.016 eV in r²SCAN+rVV10 (1.4% of their mean size), by 0.009 eV or less in HSE06-D3(BJ) and RPBE (under 1%), and by 0.031 eV in rev-vdW-DF2 (3%). In the 38 quickest of 64 cases that were repeated whole, r²SCAN+rVV10's values differed by a median 0.013 eV (1%). But three of those searches ended with another path or site, and had values up to fourfold, or 1.5 eV, apart.", "In 94 random steps of this kind, a second search with two to four times the tries found a path more than 0.1 eV lower, or one with no barrier, in 6, where barriers averaged 1.0 eV. Six slower ones hadn't ended, and neither search can find a mechanism that wasn't among its routes.", "In our DFT code, a finer k-mesh moved barriers and reaction energies by under 0.01 eV on average (under 1%), and by 0.17 eV at most.", "Energies are electronic ones, extrapolated to no smearing, with no zero-point, thermal or entropy terms and no spin–orbit coupling. They hold for this slab and coverage, and the slab's size wasn't varied for this case."], "doubts": ["Some of these results are doubtful; see the notes after them."], "reacting_bonds": {"site_and_mechanism": "the two bonds swap partners", "bonds_to_form": ["As161–Ge11", "H162–Cl159"], "bonds_to_break": ["As161–H162", "Ge11–Cl159"]}, "outcome": "Two saddles were found on the path.", "values": [{"quantity": "barrier", "definition": "The energy of saddle 2 less that of the path's start. It's the path's largest rise from a minimum to a later saddle.", "eV": {"r²SCAN+rVV10": 0.82, "CCSD(T) on a cluster": 0.96, "HSE06-D3(BJ)": 0.72, "rev-vdW-DF2": 0.77, "RPBE": 1.57, "ωB97M-V on a cluster": 0.95}, "agreement": "The slab's 3 methods with dispersion span 0.10 eV, or 12% of r²SCAN+rVV10's value.", "zero_point_term_to_add_eV": {"r²SCAN+rVV10": -0.03}}, {"quantity": "saddle's energy from the gas", "definition": "The energy of saddle 2 less that of the reactants apart. It's negative where the saddle lies below the gas's level.", "eV": {"r²SCAN+rVV10": 0.67, "CCSD(T) on a cluster": 0.78, "HSE06-D3(BJ)": 0.52, "rev-vdW-DF2": 0.63, "RPBE": 1.65, "ωB97M-V on a cluster": 0.77}, "agreement": "The slab's 3 methods with dispersion agree on the sign, and span 0.15 eV, or 22% of r²SCAN+rVV10's value. RPBE, without dispersion, has the same sign as r²SCAN+rVV10.", "zero_point_term_to_add_eV": {"r²SCAN+rVV10": -0.01}}, {"quantity": "reverse barrier", "definition": "The energy of saddle 2 less that of the path's end. It's the largest such rise on the way back from the path's end.", "eV": {"r²SCAN+rVV10": 0.53, "CCSD(T) on a cluster": 0.71, "HSE06-D3(BJ)": 0.5, "rev-vdW-DF2": 0.48, "RPBE": 0.56, "ωB97M-V on a cluster": 0.68}, "agreement": "The slab's 3 methods with dispersion span 0.05 eV, or 9% of r²SCAN+rVV10's value.", "zero_point_term_to_add_eV": {"r²SCAN+rVV10": -0.06}}, {"quantity": "largest rise", "definition": "Each method's own largest rise from one state to a later one, between the reactants and the products, among the states that it calculated. In r²SCAN+rVV10 it's from the path's start to saddle 2.", "eV": {"r²SCAN+rVV10": 0.82, "CCSD(T) on a cluster": 0.96, "HSE06-D3(BJ)": 0.72, "rev-vdW-DF2": 0.77, "RPBE": 1.65, "ωB97M-V on a cluster": 0.95}, "agreement": "The slab's 3 methods with dispersion span 0.10 eV, or 12% of r²SCAN+rVV10's value.", "zero_point_term_to_add_eV": {"r²SCAN+rVV10": -0.03}}, {"quantity": "adsorption energy", "definition": "The energy of the path's start less that of the reactants apart. It's negative where the gas binds, before it reacts. Only places near the reacting sites were searched.", "eV": {"r²SCAN+rVV10": -0.15, "CCSD(T) on a cluster": -0.18, "HSE06-D3(BJ)": -0.2, "rev-vdW-DF2": -0.14, "RPBE": 0.08, "ωB97M-V on a cluster": -0.18}, "agreement": "The slab's 3 methods with dispersion agree on the sign, and span 0.06 eV, or 40% of r²SCAN+rVV10's value. RPBE, without dispersion, has the opposite sign to r²SCAN+rVV10.", "zero_point_term_to_add_eV": {"r²SCAN+rVV10": 0.02}}, {"quantity": "reaction energy", "definition": "The energy of the products apart less that of the reactants apart. It's negative where the step releases energy. The surface after was relaxed from this path's end, and may not be in its lowest form.", "eV": {"r²SCAN+rVV10": -0.02, "CCSD(T) on a cluster": -0.12, "HSE06-D3(BJ)": -0.15, "rev-vdW-DF2": -0.02, "RPBE": 0.12, "ωB97M-V on a cluster": -0.07}, "agreement": "The slab's 3 methods with dispersion agree on the sign, and span 0.13 eV.", "zero_point_term_to_add_eV": {"r²SCAN+rVV10": -0.01}}, {"quantity": "reaction energy before anything leaves", "definition": "The energy of the path's end less that of the reactants apart.", "eV": {"r²SCAN+rVV10": 0.15, "CCSD(T) on a cluster": 0.07, "HSE06-D3(BJ)": 0.02, "rev-vdW-DF2": 0.15, "RPBE": 1.09, "ωB97M-V on a cluster": 0.09}, "agreement": "The slab's 3 methods with dispersion agree on the sign, and span 0.13 eV, or 87% of r²SCAN+rVV10's value. RPBE, without dispersion, has the same sign as r²SCAN+rVV10.", "zero_point_term_to_add_eV": {"r²SCAN+rVV10": 0.05}}, {"quantity": "desorption energy of what leaves", "definition": "The energy of the products apart less that of the path's end. It includes the surface's relaxation afterwards, and no barrier to it was searched for.", "eV": {"r²SCAN+rVV10": -0.17, "CCSD(T) on a cluster": -0.19, "HSE06-D3(BJ)": -0.17, "rev-vdW-DF2": -0.17, "RPBE": -0.97, "ωB97M-V on a cluster": -0.16}, "agreement": "The slab's 3 methods with dispersion agree on the sign, and span 0.00 eV, or 0% of r²SCAN+rVV10's value. RPBE, without dispersion, has the same sign as r²SCAN+rVV10.", "zero_point_term_to_add_eV": {"r²SCAN+rVV10": -0.06}}], "rate_constants": {"about": "log₁₀ of rates in s⁻¹ over one saddle at one site, by harmonic transition-state theory. Each takes its method's energies, and r²SCAN+rVV10's quantum vibrations of the atoms that the zero-point terms cover, with those under 50 cm⁻¹ raised to that. The spread is that of the methods with dispersion. It isn't the whole error, since tunnelling, other paths, anharmonic motion and the other atoms' entropy are left out. None is given where a barrier is too low for the theory, or from a molecule that the method binds by under 3kT. They haven't been checked against measurements, and aren't rates of growth or etching.", "tables": [{"of": "From the gas over saddle 2. It's for a free site and an ideal gas at 1 Torr, and holds while adsorbed molecules mostly desorb again. None is given where they would mostly fill the site.", "rates": [{"celsius": 400, "log10_per_second": {"r²SCAN+rVV10": -2.8, "CCSD(T) on a cluster": -3.7, "HSE06-D3(BJ)": -1.7, "rev-vdW-DF2": -2.5, "RPBE": -10.2, "ωB97M-V on a cluster": -3.6}, "spread_in_decades": 2.0}, {"celsius": 600, "log10_per_second": {"r²SCAN+rVV10": -1.5, "CCSD(T) on a cluster": -2.2, "HSE06-D3(BJ)": -0.6, "rev-vdW-DF2": -1.3, "RPBE": -7.2, "ωB97M-V on a cluster": -2.1}, "spread_in_decades": 1.6}, {"celsius": 800, "log10_per_second": {"r²SCAN+rVV10": -0.6, "CCSD(T) on a cluster": -1.2, "HSE06-D3(BJ)": 0.1, "rev-vdW-DF2": -0.4, "RPBE": -5.3, "ωB97M-V on a cluster": -1.1}, "spread_in_decades": 1.3}, {"celsius": 1000, "log10_per_second": {"r²SCAN+rVV10": 0.0, "CCSD(T) on a cluster": -0.5, "HSE06-D3(BJ)": 0.6, "rev-vdW-DF2": 0.2, "RPBE": -3.9, "ωB97M-V on a cluster": -0.4}, "spread_in_decades": 1.1}]}, {"of": "From the path's start over saddle 2. The molecule can desorb instead, so this doesn't rank gases by how readily they react.", "rates": [{"celsius": 400, "log10_per_second": {"r²SCAN+rVV10": null, "CCSD(T) on a cluster": null, "HSE06-D3(BJ)": 5.9, "rev-vdW-DF2": null, "RPBE": null, "ωB97M-V on a cluster": null}}]}]}, "notes": ["HSE06-D3(BJ)'s exact exchange is on VASP's coarser grid (PRECFOCK = Fast). "], "states": {"about": "All of these are r²SCAN+rVV10's, unless a key names another method. An atom's number is its place in the cell, and a bonded neighbour is any atom within about 1.3 times the sum of the covalent radii, which at a saddle can be a mere contact. Energies count from the surface before the step, with any arriving gas far away. An imaginary wavenumber is from DFT's curvature along a direction that the optimiser's model gave, so its size is roughly a lower limit. Stiff vibrations are the harmonic ones above 1300 cm⁻¹, of the atoms around the reacting bonds alone. A slab's gap and edges are those of the whole thin slab at its k-points, surface states and underside included, so they aren't the material's own. Those points omit Γ, so they can overstate even the slab's gap, and serve only to compare states. Where a molecule has no bound empty level, its LUMO is a state of its box. The dipole is the whole cell's, and is positive where its positive end is on top. Bader's charges are left out where their basins were doubtful, and on a slab with covalent bonds between like atoms, where their signs can mislead. Hirshfeld's are on another scale, and are usually several times smaller. ", "in_order": [{"state": "the surface before the step", "is": "a minimum", "lengths_Å": {"Ge11–Cl159": 2.17}, "bonded_neighbours_Å": {"Ge11": "Cl159 2.17, Si27 2.40, Si23 2.40, Si12 2.46", "Cl159": "Ge11 2.17"}, "hirshfeld_charges_e": {"Ge11": 0.1, "Cl159": -0.14}, "gap_eV": {"r²SCAN+rVV10": 1.85, "HSE06-D3(BJ)": 2.29}, "band_edges_from_the_vacuum_eV": {"r²SCAN+rVV10": {"highest_filled": -6.4, "lowest_empty": -4.56}, "HSE06-D3(BJ)": {"highest_filled": -6.72, "lowest_empty": -4.42}}, "dipole_e_Å": -1.21}, {"state": "the arriving gas", "is": "a molecule of AsH₃", "lengths_Å": {"As161–H162": 1.52}, "stiff_vibrations_per_cm": [2180, 2200, 2201], "bonded_neighbours_Å": {"As161": "H164 1.52, H163 1.52, H162 1.52", "H162": "As161 1.52"}, "hirshfeld_charges_e": {"As161": 0.09, "H162": -0.03}, "homo_lumo_gap_eV": {"r²SCAN+rVV10": 6.74, "HSE06-D3(BJ)": 6.83}}, {"state": "the path's start", "is": "a minimum", "energy_eV": -0.15, "lengths_Å": {"As161–Ge11": 5.24, "H162–Cl159": 3.39, "As161–H162": 1.52, "Ge11–Cl159": 2.17}, "stiff_vibrations_per_cm": [2174, 2193, 2200], "bonded_neighbours_Å": {"Ge11": "Cl159 2.17, Si23 2.40, Si27 2.40, Si12 2.46", "Cl159": "Ge11 2.17", "As161": "H164 1.52, H162 1.52, H163 1.52", "H162": "As161 1.52"}, "hirshfeld_charges_e": {"Ge11": 0.1, "Cl159": -0.12, "As161": 0.06, "H162": -0.04}, "gap_eV": {"r²SCAN+rVV10": 1.84, "HSE06-D3(BJ)": 2.29}, "dipole_e_Å": -1.21}, {"state": "saddle 1", "is": "a saddle", "energy_eV": 0.58, "lengths_Å": {"As161–Ge11": 2.63, "H162–Cl159": 2.92, "As161–H162": 1.49, "Ge11–Cl159": 2.57}, "angles_deg": {"H162–As161–Ge11": 114, "Cl159–Ge11–As161": 72, "As161–H162–Cl159": 81, "Ge11–Cl159–H162": 79}, "stiff_vibrations_per_cm": [2228, 2274, 2309], "bonded_neighbours_Å": {"Ge11": "Si27 2.39, Si23 2.40, Si12 2.49, Cl159 2.57, As161 2.63", "Cl159": "Ge11 2.57", "As161": "H162 1.49, H164 1.50, H163 1.51, Ge11 2.63", "H162": "As161 1.49"}, "hirshfeld_charges_e": {"Ge11": 0.08, "Cl159": -0.21, "As161": 0.21, "H162": 0.01}, "gap_eV": {"r²SCAN+rVV10": 1.73, "HSE06-D3(BJ)": 2.18}, "dipole_e_Å": -0.73}, {"state": "intermediate 1", "is": "a minimum", "energy_eV": 0.32, "lengths_Å": {"As161–Ge11": 2.48, "H162–Cl159": 3.05, "As161–H162": 1.49, "Ge11–Cl159": 3.27}, "other_bonds_since_the_reactants": "Si23–Cl159 formed"}, {"state": "saddle 2", "is": "a saddle", "energy_eV": 0.67, "lengths_Å": {"As161–Ge11": 2.44, "H162–Cl159": 1.8, "As161–H162": 1.59, "Ge11–Cl159": 3.67}, "angles_deg": {"H162–As161–Ge11": 99, "Cl159–Ge11–As161": 60, "As161–H162–Cl159": 144, "Ge11–Cl159–H162": 58}, "imaginary_wavenumber_per_cm": 333, "stiff_vibrations_per_cm": [1523, 2259, 2291], "bonded_neighbours_Å": {"Ge11": "Si27 2.40, Si23 2.40, Si12 2.44, As161 2.44", "Cl159": "none", "As161": "H163 1.50, H164 1.50, H162 1.59, Ge11 2.44", "H162": "As161 1.59"}, "hirshfeld_charges_e": {"Ge11": 0.03, "Cl159": -0.17, "As161": 0.22, "H162": 0.01}, "gap_eV": {"r²SCAN+rVV10": 1.83, "HSE06-D3(BJ)": 2.27}, "dipole_e_Å": -0.72}, {"state": "the path's end", "is": "a minimum", "energy_eV": 0.15, "lengths_Å": {"As161–Ge11": 2.44, "H162–Cl159": 1.31, "As161–H162": 3.32, "Ge11–Cl159": 3.68}, "stiff_vibrations_per_cm": [2151, 2170, 2547], "bonded_neighbours_Å": {"Ge11": "Si27 2.41, Si23 2.41, Si12 2.45, As161 2.44", "Cl159": "H162 1.31", "As161": "H164 1.52, H163 1.53, Ge11 2.44", "H162": "Cl159 1.31"}, "hirshfeld_charges_e": {"Ge11": 0.02, "Cl159": -0.06, "As161": 0.05, "H162": 0.05}, "gap_eV": {"r²SCAN+rVV10": 1.85, "HSE06-D3(BJ)": 2.29}, "dipole_e_Å": -0.99}, {"state": "the surface after the step", "is": "a minimum", "lengths_Å": {"As161–Ge11": 2.44}, "stiff_vibrations_per_cm": [2168, 2181], "bonded_neighbours_Å": {"Ge11": "Si23 2.40, Si27 2.41, Si12 2.46, As161 2.44", "As161": "H164 1.52, H163 1.52, Ge11 2.44"}, "hirshfeld_charges_e": {"Ge11": 0.02, "As161": 0.07}, "gap_eV": {"r²SCAN+rVV10": 1.85, "HSE06-D3(BJ)": 2.29}, "band_edges_from_the_vacuum_eV": {"r²SCAN+rVV10": {"highest_filled": -6.25, "lowest_empty": -4.41}, "HSE06-D3(BJ)": {"highest_filled": -6.58, "lowest_empty": -4.29}}, "dipole_e_Å": -1.02}, {"state": "the leaving gas", "is": "a molecule of HCl", "lengths_Å": {"H162–Cl159": 1.28}, "stiff_vibrations_per_cm": [2970], "bonded_neighbours_Å": {"Cl159": "H162 1.28", "H162": "Cl159 1.28"}, "hirshfeld_charges_e": {"Cl159": -0.11, "H162": 0.11}, "homo_lumo_gap_eV": {"r²SCAN+rVV10": 7.8, "HSE06-D3(BJ)": 8.31}}]}, "structures": {"about": "Positions in Å of the reacting groups and the atoms that hold them, with the vacuum along +z. The slab is periodic in its plane, so two bonded atoms may be printed a cell apart. The minima and saddles are r²SCAN+rVV10's.", "the path's start": "Ge11 8.41 7.69 14.98; Si12 10.87 7.69 14.99; Si23 7.77 5.73 13.75; Si27 7.77 9.65 13.76; Cl159 7.67 7.68 17.01; As161 9.38 9.48 19.80; H162 7.86 9.50 19.87; H163 9.49 9.60 21.31; H164 9.41 7.97 19.87", "saddle 1": "Ge11 8.39 7.69 14.97; Si12 10.88 7.68 14.94; Si23 7.80 5.73 13.72; Si27 7.77 9.65 13.75; Cl159 6.02 7.13 15.80; As161 8.31 8.13 17.56; H162 7.02 8.70 18.04; H163 9.31 8.95 18.34; H164 8.36 6.84 18.32", "saddle 2": "Ge11 8.50 7.71 14.95; Si12 10.93 7.69 14.94; Si23 7.75 5.71 13.85; Si27 7.78 9.65 13.75; Cl159 5.69 5.56 15.93; As161 7.77 7.63 17.28; H162 6.57 6.59 17.11; H163 7.42 8.98 17.82; H164 8.89 7.18 18.15", "the path's end": "Ge11 8.47 7.73 15.12; Si12 10.91 7.69 14.94; Si23 7.80 5.76 13.89; Si27 7.80 9.61 13.77; Cl159 5.87 5.67 16.70; As161 7.91 8.07 17.47; H162 4.98 6.60 16.90; H163 9.16 8.91 17.63; H164 8.65 6.80 17.85"}, "notes_on_the_results": {"doubts": ["The products apart lie below the path's end, so the surface or the molecule has rearranged, and the desorption energy is no plain binding energy."]}, "run_times": ["relaxations with the learned potential PET-MAD and D3(BJ) (160 atoms): 33 s on 8 vCPUs (AMD EPYC).", "search for the step's paths with the learned potential PET-MAD and D3(BJ) (164 atoms): 3,421 s on 16 vCPUs (AMD EPYC).", "single points of a molecule or a capped cluster in HSE06-D3(BJ), ωB97M-V, r²SCAN+rVV10, in a triple-zeta basis, in PySCF, 8 runs (2 to 18 atoms): 8 to 155 s each on 8 vCPUs (AMD EPYC, Intel Xeon).", "CCSD(T) of a molecule or a capped cluster in a triple-zeta basis, with MP2 in a quadruple-zeta one, in PySCF, 3 runs (2 to 14 atoms): 8 to 215 s each on 8 vCPUs (AMD EPYC, Intel Xeon).", "CCSD(T) of a molecule or a capped cluster in a triple-zeta basis, with MP2 in a quadruple-zeta one, in PySCF, 5 runs (16 to 18 atoms): 237 to 592 s each on 16 vCPUs (AMD EPYC, Intel Xeon)."]}